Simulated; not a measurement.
{"title": "The resistivity that dilute O adds to LiAl", "method": "Plane-wave PAW DFT in our DFT code, at 570 eV with a Fermi–Dirac smearing of 0.1 eV. In a small cell of 64 sites, r²SCAN relaxed each defect from one or more shaken starts with no symmetry, and the lowest end was searched for lower electronic and magnetic states in each functional but LAK, which is run without spin, and only where r²SCAN finds no moment. A moment that gains under 0.01 eV is dropped. That form, and up to two within 0.2 eV of it, were then relaxed with their symmetry held in a large cell of 256 sites at the crystal's own lattice, which chose between them. The resistivity is that of a lone defect in the infinite metal, to all orders in the large cell's self-consistent potential (on 3×3×3 k-points), and is averaged over its equivalent sites and orientations. One at.% is one defect for each 100 of the crystal's atoms. PBEsol, RPBE and LAK take the same structure, scaled to their own volume of the crystal. It's the cold, dilute limit, with no phonons, clusters or Kondo effect, and with no spin–orbit coupling unless that is named.", "our tests": "In our r²SCAN tests on about ten symmetric defects in six good metals, a denser mesh or a smearing of 0.04 eV changed the resistivity by at most 2%, and a cell of half the size by at most 4% (or 5% for one very weak scatterer). On 28 impurities' places, about twice as many fresh starts of the same kinds found nothing lower by more than about 0.01 eV, but other kinds of start often did. The functionals' spread is no bound on the error. Every guest between the sites also had a separate search, which began with it in a host atom's place. That found a lower form for about one in twelve, all in compounds, and their records give that form or tell of it. About half of all the guests between the sites also had a wider search in VASP, which led to a form lower than ours for about 4% of them, so some of the rest probably have one too. Where H, B, C, N, O, F, P, S, Cl or Ar stands for a host atom, it was also searched from farther off that site. That found a lower form or pair at about one site in five, as their records say. Other guests had that search only in a few roomy hosts. About 600 of the searched sites also had a wider search in VASP, which led to a still lower form or pair at about 4% of them, so some of the rest probably have one too.", "lab check": "This method passed its lab check on elemental metals. The main method differed from the measured residual resistivities of 67 solutes and vacancies, in 12 elemental metals, by 30% on average, where our limit for passing is 35%. The 6 vacancies were off by a factor of 1.6 on average (5 too high), and the 12 solutes in cobalt by a factor of 1.6 on average (11 too low). The worst was a magnetic solute, too low by a factor of 4.9 in r²SCAN, but within a quarter in three other functionals. The main method differed from 6 less certain values, among them Ru's only two, by a factor of 2.3 on average. We found no measurement for Rh, Ir or a compound.", "host": {"formula": "LiAl", "structure": "B32", "space group": "Fd-3m (227)", "a, b and c in r²SCAN, Å": [6.344, 6.344, 6.344]}, "defects": [{"defect": "O between the sites", "the added resistivity in the dilute limit, in µΩ·cm per at.%, as a mean over directions": {"r²SCAN": 131.0, "PBEsol": 79.3, "RPBE": 79.9, "LAK": 194.0}, "the methods' range, as % of their mean": 95, "that resistivity from the small cell, in r²SCAN": {"relaxed": 130.0}, "the relaxed defect, in r²SCAN": {"nearest atoms' distances from it, Å (and those of their sites in the perfect crystal)": ["1 Al at 1.81 (1.55)", "1 Al at 1.81 (1.63)", "1 Li at 1.90 (1.86)", "2 Li at 2.07 (2.33)"], "largest move of a host atom, Å": 0.3, "swelling of the crystal at a fixed number of sites, Å³, from the stress": 10.1}, "search": {"starts": 5, "of which ended in this form": 5}}, {"defect": "O begun on the Li site, with a host atom displaced", "the added resistivity in the dilute limit, in µΩ·cm per at.%, as a mean over directions": {"r²SCAN": 117.0, "PBEsol": 78.0, "RPBE": 75.4, "LAK": 164.0}, "the methods' range, as % of their mean": 82, "that resistivity from the small cell, in r²SCAN": {"relaxed": 114.0, "with the host's atoms left on their sites": 149.0}, "the relaxed defect, in r²SCAN": {"nearest atoms' distances from it, Å (and those of their sites in the perfect crystal)": ["1 Al at 1.80 (1.51)", "1 Al at 1.80 (1.58)", "1 Li at 1.91 (1.95)", "1 Li at 2.02 (3.01)", "1 Li at 2.10 (2.40)"], "largest move of a host atom, Å": 2.32, "distance from the site's middle, Å": 2.31, "swelling of the crystal at a fixed number of sites, Å³, from the stress": 5.4}, "search": {"starts": 6, "of which ended in this form": 4, "next lowest ends, in r²SCAN": [{"eV higher, in the small cell": 1.43, "nearest atoms": {"Al": 3, "Li": 2}, "shortest distance, Å": 1.87}]}, "doubts": ["Some of these results are doubtful; see the notes after them."], "notes_on_the_results": {"doubts": ["A host atom has moved 2.32 Å from its site, so the name says only how the defect began, and the method is less reliable for it."]}}, {"defect": "O begun on the Al site, with a host atom displaced", "the added resistivity in the dilute limit, in µΩ·cm per at.%, as a mean over directions": {"r²SCAN": 163.0, "PBEsol": 96.9, "RPBE": 98.7, "LAK": 267.0}, "the methods' range, as % of their mean": 109, "that resistivity from the small cell, in r²SCAN": {"relaxed": 189.0, "with the host's atoms left on their sites": 209.0}, "the relaxed defect, in r²SCAN": {"nearest atoms' distances from it, Å (and those of their sites in the perfect crystal)": ["1 Al at 1.76 (1.57)", "1 Li at 1.79 (3.41)", "1 Li at 1.86 (1.85)", "2 Li at 1.93 (2.35)"], "largest move of a host atom, Å": 2.63, "distance from the site's middle, Å": 1.6, "swelling of the crystal at a fixed number of sites, Å³, from the stress": 4.4}, "search": {"starts": 10, "of which ended in this form": 1, "next lowest ends, in r²SCAN": [{"eV higher, in the large cell": 0.06, "nearest atoms": {"Al": 1, "Li": 4}, "shortest distance, Å": 1.76}, {"eV higher, in the small cell": 0.59, "nearest atoms": {"Li": 3, "Al": 2}, "shortest distance, Å": 1.86}]}, "doubts": ["Some of these results are doubtful; see the notes after them."], "notes_on_the_results": {"doubts": ["The small cell's value is 16% higher, so the large one's may not have converged.", "A host atom has moved 2.63 Å from its site, so the name says only how the defect began, and the method is less reliable for it.", "Its r²SCAN energy of formation is about 0.3 eV lower than in the small cell, and so may not have converged.", "In r²SCAN it lies 0.3 eV above two separate defects, O begun on the Li site, with a host atom displaced, and Li on the Al site, so it's probably only metastable against parting into those.", "In LAK the program warns that the defect's disturbance fills the supercell."]}}], "series": ["The resistivity of O between the sites in conductors for wiring", "The resistivity of foreign atoms between the sites of LiAl", "The resistivity of O in place of an atom in conductors for wiring", "The resistivity of foreign atoms on the Li site of LiAl", "The resistivity of foreign atoms on the Al site of LiAl"], "structures, in r²SCAN": {"crystal": {"primitive vectors, Å": [[0.0, 3.1721, 3.1721], [3.1721, 0.0, 3.1721], [3.1721, 3.1721, 0.0]], "atoms, Å": ["Li 1.5861 1.5861 1.5861", "Li 0 0 0", "Al 4.7582 4.7582 4.7582", "Al 3.1721 3.1721 3.1721"], "supercell, in primitive vectors": [[4, 0, 0], [0, 4, 0], [0, 0, 4]]}, "O between the sites": {"place in the crystal, Å": [3.611, 2.733, 1.758], "nearest atoms, from there": ["O 0 0 0", "Al -0.62 0.62 1.578", "Al 1.253 -1.253 -0.36", "Li -0.517 0.517 -1.752", "Li -1.766 -1.062 -0.184", "Li 1.062 1.766 -0.184", "Al -2.171 2.171 -0.095", "Li -0.394 -2.829 1.463", "Li 2.829 0.394 1.463", "Al -0.398 -2.836 -1.833", "Al 2.836 0.398 -1.833", "Li 1.104 -1.104 3.101", "Li 1.141 -1.141 -3.347", "Al 1.17 1.992 3.005", "Al -1.992 -1.17 3.005", "Li -3.584 0.413 1.423", "Li -0.413 3.584 1.423", "Al -3.586 0.444 -1.709", "Al -0.444 3.586 -1.709", "Al 2.665 -2.665 1.45", "Al -1.997 -1.155 -3.325", "Al 1.155 1.997 -3.325", "Li -2.186 2.186 3.006", "Li 2.781 -2.781 -1.917", "Li -2.064 2.064 -3.335", "Li 1.188 -4.299 -0.192", "Li 4.299 -1.188 -0.192"]}, "O begun on the Li site, with a host atom displaced": {"place in the crystal, Å": [1.586, 1.586, 1.586], "nearest atoms, from there": ["Li -0.144 0.426 0.183", "O 1.071 2.034 0.243", "Li 1.592 1.479 -1.507", "Li -1.558 -1.515 -1.522", "Al 1.56 -1.534 -1.507", "Li 1.528 -1.548 1.586", "Al -1.561 -1.593 1.557", "Al 1.787 1.372 1.76", "Al -1.69 1.655 -1.714", "Al -3.129 0.079 0.031", "Al -0.013 0.033 -3.159", "Al -0.046 0.028 3.177", "Al 0.004 -3.193 0.003", "Al -0.127 3.311 -0.176", "Al 3.32 -0.148 0.086", "Li 2.878 3.084 0.011", "Li -3.021 0.15 3.02", "Li -3.01 3.065 0.145", "Li -0.066 3.036 3.151", "Li 0.01 -3.142 -3.126", "Li 3.169 -3.166 0.016", "Li 3.192 -0.028 -3.144", "Li -0.002 -3.167 3.175", "Li -3.174 -3.17 -0.001", "Li 0.025 3.185 -3.175", "Li -3.214 0.001 -3.21", "Li 3.343 -0.185 3.194"]}, "O begun on the Al site, with a host atom displaced": {"place in the crystal, Å": [4.758, 4.758, 4.758], "nearest atoms, from there": ["Li 0.208 -0.006 -0.006", "O -1.447 -0.481 -0.481", "Li -1.469 1.243 -1.35", "Li -1.469 -1.35 1.243", "Li 1.529 1.563 1.563", "Al 1.628 1.664 -1.611", "Al 1.628 -1.611 1.664", "Al -1.545 1.712 1.712", "Al -1.815 -1.698 -1.698", "Li 3.038 -0.137 -0.137", "Li 0.176 -0.128 -3.079", "Li 0.176 -3.079 -0.128", "Li -3.151 0.051 0.051", "Li -0.001 3.177 -0.013", "Li -0.001 -0.013 3.177", "Al 0.067 -3.088 -3.088", "Al -3.114 0.001 3.14", "Al -3.114 3.14 0.001", "Al 3.137 -0.027 -3.129", "Al 3.137 -3.129 -0.027", "Al -0.022 -3.142 3.13", "Al -0.022 3.13 -3.142", "Al 3.157 3.177 -0.002", "Al 3.157 -0.002 3.177", "Al 0.005 3.233 3.233", "Al -3.26 -3.274 -0.033", "Al -3.26 -0.033 -3.274"]}}, "run_times": ["r²SCAN relaxation of the perfect crystal in our DFT code (4 atoms): 9 s on 8 vCPUs (AMD EPYC).", "r²SCAN relaxations from several starts, without symmetry, in our DFT code, 3 runs (64 to 65 atoms): 270 to 1,100 s each on 16 vCPUs (AMD EPYC, Intel Xeon 6975P-C).", "r²SCAN search for lower electronic states in our DFT code, 3 runs (64 to 65 atoms): 122 to 330 s each on 16 vCPUs (AMD EPYC, AMD EPYC 9R45, Intel Xeon).", "PBEsol stresses of the perfect crystal, for its volume, in our DFT code (4 atoms): 9 s on 8 vCPUs (AMD EPYC).", "PBEsol search for lower electronic states in our DFT code, 3 runs (64 to 65 atoms): 90 to 126 s each on 16 vCPUs (AMD EPYC, Intel Xeon, Intel Xeon 6975P-C).", "RPBE stresses of the perfect crystal, for its volume, in our DFT code (4 atoms): 9 s on 8 vCPUs (AMD EPYC).", "RPBE search for lower electronic states in our DFT code, 3 runs (64 to 65 atoms): 44 to 374 s each on 16 vCPUs (AMD EPYC, AMD EPYC 9R45, Intel Xeon).", "r²SCAN relaxation in our DFT code, 4 runs (256 to 257 atoms): 411 to 719 s each on 16 vCPUs (Intel Xeon, Intel Xeon 6975P-C, Intel Xeon Platinum 8375C).", "r²SCAN residual resistivity in our DFT code, 8 runs (64 to 257 atoms): 307 to 1,779 s each on 16 vCPUs (AMD EPYC, AMD EPYC 9R45, Intel Xeon, Intel Xeon 6975P-C).", "PBEsol residual resistivity in our DFT code, 3 runs (256 to 257 atoms): 574 to 674 s each on 16 vCPUs (AMD EPYC, Intel Xeon).", "RPBE residual resistivity in our DFT code, 3 runs (256 to 257 atoms): 321 to 386 s each on 16 vCPUs (AMD EPYC).", "LAK stresses of the perfect crystal, for its volume, in our DFT code (4 atoms): 12 s on 8 vCPUs (Intel Xeon).", "LAK residual resistivity in our DFT code, in which at least one calculation stopped for want of memory, 3 runs: 457 to 542 s each on 16 vCPUs (AMD EPYC 9755, Intel Xeon).", "LAK residual resistivity in our DFT code, 3 runs (256 to 257 atoms): 53 to 65 s each on one H100.", "r²SCAN single point on the perfect supercell in our DFT code, 2 runs (64 to 256 atoms): 9 to 19 s each on 16 vCPUs (AMD EPYC).", "PBEsol single point on the perfect supercell in our DFT code (256 atoms): 16 s on 16 vCPUs (Intel Xeon).", "RPBE single point on the perfect supercell in our DFT code (256 atoms): 14 s on 16 vCPUs (AMD EPYC).", "r²SCAN stresses of the perfect crystal, for its volume, in our DFT code (4 atoms): 12 s on 8 vCPUs (Intel Xeon)."]}